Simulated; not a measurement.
{"formula": "C11H8Br2", "space_group": "P-1", "property": "refractive index and optical absorption", "method": {"name": "r²SCAN+rVV10 by independent particles, moved to HSE06's gap, without excitons, local fields, phonons or spin–orbit coupling", "program": "dft", "known_error": "In our tests on three crystals of molecules or rare-gas atoms the refractive index was 6 to 9% too high, partly because their relaxed cells are denser than the measured ones."}, "notes": ["Local fields, which are strong in a molecule or a molecular ion, would lower the index most along its bonds, and can halve the birefringence.", "The onsets rest on HSE06's gap, which is too narrow in such crystals, and leave out excitons, which lower a real edge and so take back much of that error, or reverse it. In our two tests, that gap lay 0.3 and 0.4 eV above the measured edge of absorption.", "Coordinates of k are in the reciprocal axes of the conventional cell.", "The remaining notes are on the crystal's structure and ground state.", "In a crystal of molecules, the gap in r²SCAN+rVV10 was typically 35 to 45% narrower than by G₀W₀ in our tests."], "structure": {"cell": {"a": 6.816, "b": 8.274, "c": 8.528, "alpha": 91.63, "beta": 101.11, "gamma": 94.83}, "sites": [["C", "2i", 0.017, 0.146, 0.2693], ["C", "2i", 0.03, 0.2894, 0.8605], ["C", "2i", 0.0388, 0.7819, 0.8788], ["C", "2i", 0.0908, 0.2146, 0.0075], ["C", "2i", 0.1444, 0.6336, 0.1736], ["C", "2i", 0.1928, 0.0735, 0.3056], ["C", "2i", 0.207, 0.5488, 0.3226], ["C", "2i", 0.2184, 0.7052, 0.9157], ["C", "2i", 0.2709, 0.1387, 0.0487], ["C", "2i", 0.2686, 0.6333, 0.0582], ["C", "2i", 0.3206, 0.07, 0.1943], ["H", "2i", 0.0821, 0.8497, 0.6455], ["H", "2i", 0.0839, 0.5031, 0.3778], ["H", "2i", 0.2333, 0.0177, 0.4193], ["H", "2i", 0.304, 0.454, 0.3082], ["H", "2i", 0.3137, 0.7021, 0.8277], ["H", "2i", 0.3699, 0.1349, 0.9638], ["H", "2i", 0.4056, 0.5728, 0.0862], ["H", "2i", 0.4585, 0.0109, 0.2235], ["Br", "2i", 0.1982, 0.2861, 0.7063], ["Br", "2i", 0.3798, 0.6992, 0.4916]], "relaxed_in": "r²SCAN+rVV10", "starting_structure": "a measured one from the Crystallography Open Database"}, "values": {"refractive_index_at_long_wavelengths": 1.95, "electronic_permittivity": 3.81, "refractive_index_at_589_nm": 2.05, "refractive_index_at_589_nm_by_polarisation": {"at 30° from b": 1.69, "at 37° from a": 2.08, "at 50° from c": 2.32}, "birefringence_at_long_wavelengths": 0.51, "birefringence_at_589_nm": 0.63, "abbe_number": 12, "onset_of_direct_absorption_at_1_per_μm_eV": 3.28, "onset_above_band_gap_eV": 0.11, "onset_of_direct_absorption_at_10_per_μm_eV": 3.61, "direct_absorption_at_589_nm_per_μm": 0, "efficiency_of_an_ideal_solar_cell_0.5_μm_thick_by_direct_absorption_percent": 2.2}, "ground_state": {"method": "r²SCAN+rVV10", "program": "dft", "energy_above_hull_meV_per_atom": 139, "magnetic_order": "none"}, "notes_on_the_results": {"notes": ["Every transition is moved up by 0.63 eV, which makes the least direct gap 3.28 eV, as in HSE06. The band gap in HSE06 is 3.16 eV, and without phonons nothing is absorbed between the two.", "The transition across r²SCAN+rVV10's least direct gap, at the zone-boundary point k = (0, 0.5, 0), is weak: its Kane energy 2|p|²/m is 0.66 eV, as a mean over polarisations. The first transition at that point whose mean Kane energy is 1 eV or more lies 0.81 eV higher.", "Some polarisation reaches 1 per μm at 3.28 eV, and at 3.75 eV all of them do, a spread of 0.47 eV. The first polarisation lies at 21° from a and the last at 28° from b, 86° apart.", "Up to 10 eV, the mean ε₂, smoothed by 0.1 eV, has 6 peaks, of which the lowest in energy and the most prominent are 7.7 at 4.5 eV, 3.0 at 5.3 eV, 2.8 at 7.0 eV and 2.5 at 8.4 eV.", "Sunlight (AM1.5G) offers 1.2 mA/cm² above the band gap of 3.16 eV, of which a film 500 nm thick on a mirror, with no reflection at its front, absorbs 0.9 by direct transitions. With only the radiative loss of a perfect absorber with that gap, a film's efficiency would be 2.2%."]}, "run_times": {"this_property": ["HSE06 single point with band energies (42 atoms, 24 k-points, bands at 4 k-points): 23 s on 32 vCPUs (AMD EPYC).", "r²SCAN+rVV10 single point with independent-particle optics (42 atoms, 36 k-points, 175 bands, k·p interpolation between the k-points): 23 s on 16 vCPUs (AMD EPYC).", "r²SCAN+rVV10 single point with independent-particle optics (42 atoms, 36 k-points, 1 k-point for the optics, 61 empty bands): 23 s on 16 vCPUs (AMD EPYC).", "Together these used 25 vCPU-minutes."]}}